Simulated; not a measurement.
{"molecule": "Pt(CO)", "what": "How carbonylplatinum ionises, takes up an electron and breaks into ions, in the gas", "formula": "COPt", "ligands": {"CO": "carbonyl"}, "about": "Each species is calculated as one molecule in vacuum, in its lowest form found. Molecules are chosen to fill series, and some have never been made.", "series": ["The ions of M(CO), in the gas", "The ions of PtL (L neutral), in the gas", "The ions of PtClₙ(CO), in the gas", "The ions of PtBrₙ(CO), in the gas", "The ions of Pt(CO)ₙ, in the gas", "Ions by the loss of CO from M(CO), in the gas", "Ions by the loss of L from PtL (L neutral), in the gas", "Ions by the loss of CO from PtClₙ(CO), in the gas", "Ions by the loss of CO from PtBrₙ(CO), in the gas", "Ions by the loss of CO from Pt(CO)ₙ, in the gas"], "method": {"program": "PySCF 2.15.1, with density fitting. Our own code converges most of its orbitals, by direct minimisation, moves the atoms, and does some of its sums in a faster order.", "structures": "Relaxed in ωB97X-D3(BJ) and def2-TZVP (def2-SVP on C and H past 12 atoms), with core potentials beyond Kr, and with diffuse s and p functions for an anion. Differences of its forces gave the harmonic vibrations. Hirshfeld's charges and spins rest on spherical, spin-restricted Hartree–Fock atoms in their ground configurations, with fractional fillings.", "search": "A neutral's shapes, conformers and spins were searched with the learned potential OrbMol-v2, and then with DFT. Each ion was relaxed in its likely spins, first in def2-SVP, from the neutral's structure, from forms that the potential proposed and, with up to 8 atoms, from stretched and bent ones. It's the lowest form that any start reached, even if its bonds changed. Other isomers weren't searched for, and may lie lower.", "energies": "Differences of single points on those structures, with all electrons and scalar relativity (X2C), in x2c-TZVPPall with diffuse s, p and d functions (on H, x2c-TZVPall with a diffuse s). Each electronic state is the lowest found in ωB97X-D3(BJ), and the other methods start from it. Open shells are unrestricted, and so is a singlet where that was found to lower it. The main method is ωB97M-V, whose VV10 term is added after convergence, and B2GP-PLYP is a double hybrid. Each species has the spin that is lowest in ωB97M-V, unless all three other functionals put another lower. PBE0, and r²SCAN more so, tend to spread a hole or an extra electron too widely, which makes such ions too stable. An anion counts only if it holds its electron, in ωB97M-V and at its own structure, since the energy of one that doesn't depends on the basis.", "CCSD(T)": "On BHandHLYP's determinant of the same state, in x2c-QZVPPall with diffuse s to f functions (on H, x2c-TZVPPall with diffuse s and p). The empty orbitals are cut to the natural ones with fillings over about 10⁻⁴, and MP2 adds the rest. The valence is correlated, with the outer core of groups 1 to 12 and the filled d shell of groups 13 and 14. It isn't extrapolated to a complete basis.", "shared_terms": "Every method's value includes the same spin–orbit shift, from two-component X2C with Boettger's screening, in a split-valence basis, with 30% exact and 70% non-collinear Slater exchange, whose spin part is scaled where a transition metal's spin would otherwise change. In tests that scaling itself lowered a state by up to 0.14 eV (2% of an ionisation energy), and which states had it isn't recorded. The shift can also miss much of a degenerate level's lowering, which matters most in small radicals of heavy metals. Adiabatic values and thresholds are for 0 K, with the same unscaled zero-point energies. Vertical ones have none. An affinity is positive where the anion lies below the neutral.", "neutrals_whose_search_was_refined_in_PBE0-D3(BJ)_in_dft": ["Pt(CO)", "CO"]}, "checks_against_measurements": ["On 24 measured vertical ionisation energies of transition metals' compounds (d⁰ and d¹⁰ halides and oxides, metallocenes and two carbonyls), ωB97M-V is off by a mean of 0.22 eV (2.3%), which passes the limit of 5% that was set beforehand, as do its trends. It had no case like this one, so this counts as unchecked.", "On 23 measured adiabatic ionisation energies of transition metals' compounds (small oxides, carbonyls, Cp compounds and three monofluorides), ωB97M-V is off by a mean of 0.22 eV (2.9%), which passes the limit of 5% that was set beforehand, as do its trends. Its mean signed error is -1.8%, and its largest is 0.68 eV. Its differences between related molecules are 16% off, and 37 of the 38 that are clearly not zero have the right sign. The other methods' mean errors are PBE0-D3(BJ) 2.4% on 23, r²SCAN-D4 2.7% on 23, B2GP-PLYP-D3(BJ) 7.1% on 23, CCSD(T) 1.7% on 14.", "On 36 measured adiabatic electron affinities of transition metals' compounds (mostly oxides and carbonyls, with only two halides), ωB97M-V is off by a mean of 0.20 eV (9.8%), which passes the limit of 12% that was set beforehand, as do its trends. It had no case like this one, so this counts as unchecked.", "On 14 measured vertical detachment energies (two thirds of them of metal halides' closed-shell anions), ωB97M-V is off by a mean of 0.13 eV (2.7%), but that is too few to judge. It gave no value for 1 more. Its mean signed error is -2.0%, and its largest is 0.22 eV. Its differences between related molecules are 17% off, and 5 of the 5 that are clearly not zero have the right sign. The other methods' mean errors are PBE0-D3(BJ) 11.1% on 14, r²SCAN-D4 15.0% on 14, B2GP-PLYP-D3(BJ) 5.4% on 14, CCSD(T) 1.2% on 14.", "On 16 measured thresholds of dissociative ionisation (of halomethanes, three hydrides and three carbonyls), ωB97M-V is off by a mean of 0.25 eV (2.1%), which passes the limit of 3% that was set beforehand, as do its trends. It had no case like this one, so this counts as unchecked.", "Vertical affinities and the other thresholds have no check of their own."], "check_of_the_search": "120 of these molecules, of up to 25 atoms, were drawn at random and calculated again from other starts, with twice the search. Of 63 main-group ones, 59 kept their ionisation energies and adiabatic affinity within 0.05 eV (about 0.5% of an ionisation energy), and in 1 a value changed by over 0.2 eV or only one search found the ion. Of 57 with a transition metal, 54 kept their ionisation energies and adiabatic affinity within 0.05 eV (about 0.5% of an ionisation energy), and in none a value changed by over 0.2 eV or only one search found the ion.", "check_in_a_second_code": "Psi4 1.11 repeated ωB97M-V's single points for 56 small molecules drawn at random, from its own first guess and with no search for the electronic state. Of 99 adiabatic ionisation energies and affinities, 88 agree within 0.02 eV (about 0.2% of an ionisation energy, or 1% of an affinity), and 9 differ by over 0.1 eV. In 8 of those Psi4's total energies are the higher, as they would be if it stopped in a higher state. The median difference is 0.3 meV. ", "doubts": ["Some of these results are doubtful; see the notes after them."], "ionisation": {"vertical_ionisation_energy": {"eV": {"ωB97M-V": 9.01, "PBE0-D3(BJ)": 9.21, "r²SCAN-D4": 9.43, "B2GP-PLYP-D3(BJ)": 9.39, "CCSD(T)": 9.36}, "agreement": "They agree on its sign, and span 0.42 eV (5% of ωB97M-V's).", "of_which_eV": {"spin–orbit": -0.07}}, "adiabatic_ionisation_energy": {"eV": {"ωB97M-V": 8.88, "PBE0-D3(BJ)": 9.17, "r²SCAN-D4": 9.45, "B2GP-PLYP-D3(BJ)": 9.35, "CCSD(T)": 9.3}, "agreement": "They agree on its sign, and span 0.57 eV (6% of ωB97M-V's).", "of_which_eV": {"zero-point": 0.0, "spin–orbit": -0.09}}, "the_ion's_relaxation_from_the_neutral's_structure_in_ωB97M-V_eV": -0.11, "the_orbital_that_is_emptied_in_ωB97M-V": {"percent_on": {"Pt 5d": 55, "Pt 6s": 36, "C 2s": 4}, "rms_radius_Å": 1.4, "without_that_electron_it_is_a": "doublet"}}, "attachment": {"vertical_electron_affinity": {"eV": {"ωB97M-V": 0.93, "PBE0-D3(BJ)": 1.09, "r²SCAN-D4": 1.21, "B2GP-PLYP-D3(BJ)": 1.13, "CCSD(T)": 1.12}, "agreement": "They agree on its sign, and span 0.28 eV (30% of ωB97M-V's).", "of_which_eV": {"spin–orbit": 0.06}}, "adiabatic_electron_affinity": {"eV": {"ωB97M-V": 0.98, "PBE0-D3(BJ)": 1.14, "r²SCAN-D4": 1.28, "B2GP-PLYP-D3(BJ)": 1.2, "CCSD(T)": 1.19}, "agreement": "They agree on its sign, and span 0.30 eV (31% of ωB97M-V's).", "of_which_eV": {"zero-point": 0.03, "spin–orbit": 0.06}}, "anion's_vertical_detachment_energy": {"eV": {"ωB97M-V": 0.99, "PBE0-D3(BJ)": 1.15, "r²SCAN-D4": 1.28, "B2GP-PLYP-D3(BJ)": 1.2, "CCSD(T)": 1.18}, "agreement": "They agree on its sign, and span 0.29 eV (29% of ωB97M-V's).", "of_which_eV": {"spin–orbit": 0.06}}, "the_ion's_relaxation_from_the_neutral's_structure_in_ωB97M-V_eV": -0.02, "the_extra_electron's_orbital_in_the_relaxed_anion_in_ωB97M-V": {"percent_on": {"Pt 6s": 43, "C 2s": 15, "Pt 5d": 11, "beyond the free atoms' filled and partly filled shells": 31}, "rms_radius_Å": 2.1, "without_that_electron_it_is_a": "singlet"}}, "breaking": {"a_threshold_is": "The least energy that an electron has to bring, for two parts at rest in their lowest forms. An ion can appear later than that, since no barrier or rate of breaking is calculated, and attachment happens only at the molecule's resonances, which aren't calculated either. A negative threshold means that the step gives out energy. To break a bond into neutrals or an ion pair, an electron usually has to excite the molecule first, which can take several eV more than the energy given. Only the breaks that are listed were calculated, and another, such as one within a ligand or the loss of H2 or HX, may need less.", "breaks": [{"parts": [{"species": "Pt", "name": "platinum atom", "spins": {"Pt": "triplet", "Pt⁺": "doublet", "Pt⁻": "doublet"}, "in_ωB97M-V_eV": {"adiabatic ionisation energy": 8.66, "adiabatic electron affinity": 1.74}}, {"species": "CO", "name": "carbon monoxide", "spins": {"CO": "singlet", "CO⁺": "doublet"}, "in_ωB97M-V_eV": {"adiabatic ionisation energy": 14.21}, "notes": ["No form of CO⁻ was found that holds its electron and lies less than 1 eV above CO, in ωB97X-D3(BJ) and without zero-point energy."]}], "thresholds": [{"bond dissociation energy at 0 K": "Pt(CO) → Pt + CO", "eV": {"ωB97M-V": 2.53, "PBE0-D3(BJ)": 2.96, "r²SCAN-D4": 3.33, "B2GP-PLYP-D3(BJ)": 3.04, "CCSD(T)": 2.87}, "agreement": "They agree on its sign, and span 0.80 eV (32% of ωB97M-V's).", "of_which_eV": {"zero-point": -0.08, "spin–orbit": -0.31}}, {"dissociative ionisation": "e⁻ + Pt(CO) → Pt⁺ + CO + 2 e⁻", "eV": {"ωB97M-V": 11.19, "PBE0-D3(BJ)": 11.95, "r²SCAN-D4": 12.52, "B2GP-PLYP-D3(BJ)": 11.97, "CCSD(T)": 11.73}, "agreement": "They agree on its sign, and span 1.33 eV (12% of ωB97M-V's).", "of_which_eV": {"zero-point": -0.08, "spin–orbit": -0.42}, "dissociation_energy_of_Pt(CO)⁺_into_these_in_ωB97M-V_eV": 2.31}, {"dissociative ionisation": "e⁻ + Pt(CO) → Pt + CO⁺ + 2 e⁻", "eV": {"ωB97M-V": 16.74, "PBE0-D3(BJ)": 16.94, "r²SCAN-D4": 17.17, "B2GP-PLYP-D3(BJ)": 17.07, "CCSD(T)": 16.86}, "agreement": "They agree on its sign, and span 0.43 eV (3% of ωB97M-V's).", "of_which_eV": {"zero-point": -0.07, "spin–orbit": -0.31}, "dissociation_energy_of_Pt(CO)⁺_into_these_in_ωB97M-V_eV": 7.86}, {"dissociative attachment": "e⁻ + Pt(CO) → Pt⁻ + CO", "eV": {"ωB97M-V": 0.79, "PBE0-D3(BJ)": 1.06, "r²SCAN-D4": 1.25, "B2GP-PLYP-D3(BJ)": 1.07, "CCSD(T)": 0.74}, "agreement": "They agree on its sign, and span 0.51 eV (65% of ωB97M-V's).", "of_which_eV": {"zero-point": -0.08, "spin–orbit": -0.35}, "dissociation_energy_of_Pt(CO)⁻_into_these_in_ωB97M-V_eV": 1.77}, {"ion pair": "e⁻ + Pt(CO) → Pt⁻ + CO⁺ + e⁻", "eV": {"ωB97M-V": 15.0, "PBE0-D3(BJ)": 15.04, "r²SCAN-D4": 15.09, "B2GP-PLYP-D3(BJ)": 15.1, "CCSD(T)": 14.74}, "agreement": "They agree on its sign, and span 0.36 eV (2% of ωB97M-V's).", "of_which_eV": {"zero-point": -0.07, "spin–orbit": -0.35}}]}], "notes": ["In ωB97M-V the lowest dissociative ionisation here is e⁻ + Pt(CO) → Pt⁺ + CO + 2 e⁻, at 11.19 eV. It's the lowest in the other methods too."]}, "structures": [{"species": "Pt(CO)", "spin": "singlet", "in_ωB97X-D3(BJ)": {"parts": [{"part": "Pt", "count": 1, "Hirshfeld_charge_e": 0.06}, {"part": "CO", "count": 1, "distances_Å": {"Pt–C": 1.783}, "Hirshfeld_charge_e": -0.06}], "zero_point_energy_eV": 0.219, "harmonic_wavenumbers_cm⁻¹": "400 401 569 2160", "atoms_Å": "Pt 0.000 0.000 0.000; C -1.050 -1.411 -0.293; O -1.722 -2.315 -0.482"}}, {"species": "Pt(CO)⁺", "spin": "doublet", "⟨S²⟩_in_ωB97M-V": 0.75, "starts_relaxed": {"by the learned potential": 18, "by DFT": 5}, "in_ωB97X-D3(BJ)": {"parts": [{"part": "Pt", "count": 1, "Hirshfeld_charge_e": 0.75, "Hirshfeld_spin": 0.93}, {"part": "CO", "count": 1, "distances_Å": {"Pt–C": 1.875}, "Hirshfeld_charge_e": 0.25, "Hirshfeld_spin": 0.07}], "zero_point_energy_eV": 0.218, "harmonic_wavenumbers_cm⁻¹": "373 375 456 2308", "atoms_Å": "Pt 0.000 0.000 0.000; C -1.082 -1.491 -0.350; O -1.726 -2.382 -0.560"}}, {"species": "Pt(CO)⁻", "spin": "doublet", "⟨S²⟩_in_ωB97M-V": 0.76, "starts_relaxed": {"by the learned potential": 14, "by DFT": 6}, "in_ωB97X-D3(BJ)": {"parts": [{"part": "Pt", "count": 1, "Hirshfeld_charge_e": -0.67, "Hirshfeld_spin": 0.95}, {"part": "CO", "count": 1, "distances_Å": {"Pt–C": 1.796}, "Hirshfeld_charge_e": -0.33, "Hirshfeld_spin": 0.05}], "zero_point_energy_eV": 0.19, "harmonic_wavenumbers_cm⁻¹": "253 255 560 2005", "atoms_Å": "Pt 0.000 0.000 0.000; C -1.027 -1.435 -0.331; O -1.693 -2.365 -0.548"}}], "notes_on_the_results": {"doubts": ["ωB97M-V is 0.53 eV from CCSD(T) for e⁻ + Pt(CO) → Pt⁺ + CO + 2 e⁻ (and over 0.35 eV for the vertical ionisation energy and the adiabatic ionisation energy), so the main value is unsure.", "CCSD(T) is unsure, since its triples move it by 0.60 eV for e⁻ + Pt(CO) → Pt⁺ + CO + 2 e⁻.", "The spin–orbit shift, which is only rough for a transition metal's ions, is 0.42 eV for e⁻ + Pt(CO) → Pt⁺ + CO + 2 e⁻ (and over 0.3 eV for 4 more thresholds).", "The singlet of Pt lies too close to its triplet to be sure of its spin."]}, "run_times": ["ωB97X-D3(BJ) relaxations of a neutral species, with its vibrations, and its single points in four functionals and with spin–orbit coupling, and its ions at that structure, its Hartree–Fock orbitals and its dipole in small fields, in PySCF, 3 runs (1 to 3 atoms): 21 to 280 s each on 4 vCPUs (AMD EPYC).", "CCSD(T) in a quadruple-zeta basis, in PySCF, 6 runs (3 atoms): 74 to 222 s each on 8 vCPUs (AMD EPYC).", "search over the ions' shapes, conformers and spins, with the learned potential OrbMol-v2 (3 atoms): 17 s on 4 vCPUs (AMD EPYC).", "ωB97X-D3(BJ) relaxations of a cation, with its vibrations, and its single points in four functionals and with spin–orbit coupling, in PySCF, 3 runs (1 to 3 atoms): 26 to 171 s each on 4 vCPUs (AMD EPYC).", "ωB97X-D3(BJ) relaxations of an anion, with its vibrations, and its single points in four functionals and with spin–orbit coupling, in PySCF, 2 runs (1 to 3 atoms): 114 to 311 s each on 4 vCPUs (AMD EPYC).", "CCSD(T) in a quadruple-zeta basis, in PySCF, 5 runs (1 to 2 atoms): 7 to 94 s each on 4 vCPUs (AMD EPYC).", "ωB97X-D3(BJ) relaxations of an anion, in PySCF (2 atoms): 14 s on 4 vCPUs (AMD EPYC)."]}